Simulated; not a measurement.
{"formula": "BaIrO3", "space_group": "C2/c", "property": "Raman spectrum", "method": {"name": "harmonic modes at Γ, from force constants by displacements in r²SCAN", "program": "The DFT code, with our own scripts for the modes and their symmetries", "known_error": "In our tests on 8 metals, half of 23 measured Raman lines were met within 2.1%, but three were 13 to 15% off."}, "notes": ["Only a few kinds of bond are examined in naming a mode's motion, so it may also stretch others.", "The lines' areas aren't calculated.", "Scattering by magnons is left out.", "The k-points can move a metal's low modes far: in our tests a denser mesh raised one by half in one metal, and made a large imaginary one real in another.", "The values leave out spin–orbit coupling.", "The remaining notes are on the crystal's structure and ground state.", "The measured crystal that matches it was made under high pressure, and may be only metastable at normal pressure.", "A real form can lie above another if it is made at high pressure or temperature. DFT can also misrank two forms, as r²SCAN puts rutile above anatase, and hcp Co above bcc.", "Without a U, r²SCAN can turn an insulating oxide or halide with moments into a metal.", "The magnetic orders were compared without spin–orbit coupling, which is strong on Ir, and can change which is lowest.", "r²SCAN can give a metal moments that are too large, or that the real one lacks, and can choose the wrong order."], "caution": "Some of these results are doubtful; see the notes after them.", "values": {"lines_allowed_by_symmetry": 42, "strongest_line_cm-1": null, "strongest_line_percent_of_area": null, "strongest_line_efficiency_1e-9_per_cm_per_sr": null, "total_efficiency_1e-9_per_cm_per_sr": null, "lines": [{"frequency_cm-1": 38, "symmetry": "Ag", "kinetic_energy_and_motion": "O 47%, Ba 45%"}, {"frequency_cm-1": 40, "symmetry": "Bg", "kinetic_energy_and_motion": "O 45%, Ba 43%"}, {"frequency_cm-1": 65, "symmetry": "Bg", "kinetic_energy_and_motion": "Ba 56%, Ir 26%, O 18%"}, {"frequency_cm-1": 77, "symmetry": "Ag", "kinetic_energy_and_motion": "O 40%, Ir 38%, Ba 21%"}, {"frequency_cm-1": 78, "symmetry": "Bg", "kinetic_energy_and_motion": "Ba 67%, O 17%, Ir 15%"}, {"frequency_cm-1": 87, "symmetry": "Ag", "kinetic_energy_and_motion": "Ba 83%"}, {"frequency_cm-1": 96, "symmetry": "Bg", "kinetic_energy_and_motion": "O 79%"}, {"frequency_cm-1": 105, "symmetry": "Bg", "kinetic_energy_and_motion": "Ba 79%, Ir 17%"}, {"frequency_cm-1": 110, "symmetry": "Ag", "kinetic_energy_and_motion": "Ba 79%"}, {"frequency_cm-1": 114, "symmetry": "Ag", "kinetic_energy_and_motion": "Ba 58%, O 29%"}, {"frequency_cm-1": 116, "symmetry": "Bg", "kinetic_energy_and_motion": "Ba 51%, Ir 32%, O 17%"}, {"frequency_cm-1": 120, "symmetry": "Bg", "kinetic_energy_and_motion": "Ba 46%, Ir 43%"}, {"frequency_cm-1": 121, "symmetry": "Ag", "kinetic_energy_and_motion": "Ba 51%, O 39%"}, {"frequency_cm-1": 127, "symmetry": "Bg", "kinetic_energy_and_motion": "Ba 82%"}, {"frequency_cm-1": 142, "symmetry": "Bg", "kinetic_energy_and_motion": "Ba 39%, Ir 36%, O 25%"}, {"frequency_cm-1": 146, "symmetry": "Ag", "kinetic_energy_and_motion": "Ir 41%, Ba 31%, O 28%"}, {"frequency_cm-1": 155, "symmetry": "Ag", "kinetic_energy_and_motion": "Ir 39%, O 38%, Ba 23%"}, {"frequency_cm-1": 159, "symmetry": "Bg", "kinetic_energy_and_motion": "Ir 66%, O 19%"}, {"frequency_cm-1": 191, "symmetry": "Ag", "kinetic_energy_and_motion": "Ir 78%"}, {"frequency_cm-1": 217, "symmetry": "Bg", "kinetic_energy_and_motion": "O 92%"}, {"frequency_cm-1": 247, "symmetry": "Ag", "kinetic_energy_and_motion": "O 100%"}, {"frequency_cm-1": 255, "symmetry": "Bg", "kinetic_energy_and_motion": "O 100%"}, {"frequency_cm-1": 256, "symmetry": "Ag", "kinetic_energy_and_motion": "O 76%, Ir 23%"}, {"frequency_cm-1": 270, "symmetry": "Bg", "kinetic_energy_and_motion": "O 100%"}, {"frequency_cm-1": 292, "symmetry": "Bg", "kinetic_energy_and_motion": "O 99%"}, {"frequency_cm-1": 295, "symmetry": "Ag", "kinetic_energy_and_motion": "O 98%"}, {"frequency_cm-1": 304, "symmetry": "Bg", "kinetic_energy_and_motion": "O 98%"}, {"frequency_cm-1": 323, "symmetry": "Ag", "kinetic_energy_and_motion": "O 99%"}, {"frequency_cm-1": 359, "symmetry": "Ag", "kinetic_energy_and_motion": "O 92%"}, {"frequency_cm-1": 370, "symmetry": "Bg", "kinetic_energy_and_motion": "O 93%"}, {"frequency_cm-1": 437, "symmetry": "Bg", "kinetic_energy_and_motion": "O 93%; stretches Ir–O"}, {"frequency_cm-1": 471, "symmetry": "Ag", "kinetic_energy_and_motion": "O 95%; stretches Ir–O"}, {"frequency_cm-1": 482, "symmetry": "Bg", "kinetic_energy_and_motion": "O 90%; stretches Ir–O"}, {"frequency_cm-1": 510, "symmetry": "Ag", "kinetic_energy_and_motion": "O 94%; stretches Ir–O"}, {"frequency_cm-1": 525, "symmetry": "Bg", "kinetic_energy_and_motion": "O 93%; stretches Ir–O"}, {"frequency_cm-1": 558, "symmetry": "Ag", "kinetic_energy_and_motion": "O 95%; stretches Ir–O"}, {"frequency_cm-1": 561, "symmetry": "Bg", "kinetic_energy_and_motion": "O 99%; stretches Ir–O"}, {"frequency_cm-1": 590, "symmetry": "Ag", "kinetic_energy_and_motion": "O 96%; stretches Ir–O"}, {"frequency_cm-1": 595, "symmetry": "Ag", "kinetic_energy_and_motion": "O 100%; stretches Ir–O"}, {"frequency_cm-1": 605, "symmetry": "Bg", "kinetic_energy_and_motion": "O 99%; stretches Ir–O"}, {"frequency_cm-1": 609, "symmetry": "Ag", "kinetic_energy_and_motion": "O 99%; stretches Ir–O"}, {"frequency_cm-1": 612, "symmetry": "Bg", "kinetic_energy_and_motion": "O 99%; stretches Ir–O"}], "optical_modes_by_where_symmetry_allows_them": {"Raman": "20Ag + 22Bg", "infrared": "22Au + 23Bu"}}, "structure": {"cell": {"a": 5.76, "b": 9.903, "c": 14.415, "beta": 91.91}, "sites": [["Ba", "4e", 0, 0.0039, 0.25], ["Ba", "8f", 0.0099, 0.3335, 0.5937], ["Ir", "4a", 0, 0, 0], ["Ir", "8f", 0.0102, 0.335, 0.1546], ["O", "4e", 0, 0.4858, 0.25], ["O", "8f", 0.0465, 0.1551, 0.0872], ["O", "8f", 0.2021, 0.0888, 0.9076], ["O", "8f", 0.2197, 0.4098, 0.4428], ["O", "8f", 0.2765, 0.2367, 0.7425]], "relaxed_in": "r²SCAN", "starting_structure": "a measured one from the Crystallography Open Database"}, "ground_state": {"method": "r²SCAN", "program": "dft", "energy_above_hull_meV_per_atom": 36, "magnetic_order": "ferromagnetic"}, "notes_on_the_results": {"notes": ["In r²SCAN the crystal has no gap, so any laser would be in resonance.", "A separate calculation of its harmonic spectrum, by frozen waves, found no imaginary mode at its own wavevectors.", "The remaining notes are on the crystal's structure and ground state.", "The crystal lies 36 meV per atom above another structure of this formula, one from our own calculations in space group Pnma.", "Spin–orbit coupling takes the ground state's density of states at the Fermi level from 0.40 to 0.48 per eV per atom.", "Spin–orbit coupling takes the ground state's largest spin moment from 0.64 to 0.29 μB."]}, "run_times": {"this_property": ["r²SCAN finite-difference Γ-point phonons with their ground state (30 atoms, 252 k-points, spin-polarised): 5.3 h on 16 vCPUs (Intel Xeon)."]}}